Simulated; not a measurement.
{"formula": "MgAg", "space_group": "Pm-3m", "property": "the elastic constants, and the bulk, shear and Young's moduli", "method": {"name": "small strains, starting from the crystal as relaxed in r²SCAN", "program": "our DFT code", "run_in": "r²SCAN", "as_run": ["Our DFT code strained the relaxed crystal, in r²SCAN."], "in_general": "The cell is strained slightly along each independent direction, its atoms are relaxed, and the elastic constants are read from the stresses, in the ground state's own method and magnetic order. The moduli are Hill's means for a dense polycrystal at 0 K. They say how a perfect crystal gives at first, and nothing of when it yields or breaks. Our DFT code, VASP or ABINIT gives the forces and stresses, and our own scripts fit the constants to them. Outside our DFT code they also relax the atoms, and they correct VASP's stress for its cutoff."}, "notes": ["Our DFT code strained the relaxed crystal, in r²SCAN."], "caution": "Some of these results are doubtful; see the notes after them.", "structure": {"cell": {"a": 3.304}, "sites": [["Mg", "1a", 0, 0, 0], ["Ag", "1b", 0.5, 0.5, 0.5]], "relaxed_in": "r²SCAN", "starting_structure": "a measured one from the Crystallography Open Database"}, "values": {"bulk_modulus_in_GPa": 71, "shear_modulus_in_GPa": 32, "Young's_modulus_in_GPa": 84}, "notes_on_the_results": {"notes": ["Elastic constants in GPa (atoms relaxed under strains of about 2%): C₁₁ = 90.0, C₁₂ = 61.2, C₄₄ = 54.8.", "A polycrystal, by Hill's mean: bulk modulus 70.8 GPa, shear modulus 32.2 GPa, Young's modulus 83.9 GPa, Poisson's ratio 0.30. The crystal is so anisotropic that the mean is only a rough guide, since Reuss's and Voigt's bounds put the shear modulus between 25.8 and 38.6 GPa."]}, "run_times": {"this_calculation": ["Our DFT code, r²SCAN relaxation in a fixed cell for the elastic constants, 2 runs (2 atoms, 25×25×25 k-mesh, 1 step): 11 to 12 s each on 16 vCPUs."]}}